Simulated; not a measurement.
{"formula": "Ni5Rh3", "space_group": "I-4m2", "property": "magnetic moments under pressure", "method": {"name": "r²SCAN, from cells of slightly less and more volume with the shape and atoms relaxed, at 0 K", "program": "dft", "known_error": "In our tests of r²SCAN on three strongly magnetic metals, the net moment's fall with pressure was within 12% of the measured one in two of them, but three times too small in YFe₂, and in 29 crystals whose d ln m/d ln V was 1 or more, another meta-GGA found no magnetic order in half, and typically differed by a factor of two in the rest."}, "notes": ["The remaining notes are on the crystal's structure and ground state.", "r²SCAN can give a metal moments that are too large, or that the real one lacks, and can choose the wrong order."], "caution": "The crystal's structure or ground state is in some doubt; see the notes after the results.", "values": {"log_moment_slope_with_log_volume": 1.04, "hydrostatic_bulk_modulus_GPa": 223}, "structure": {"cell": {"a": 3.623, "c": 14.662}, "sites": [["Ni", "2a", 0, 0, 0], ["Ni", "4e", 0, 0, 0.2484], ["Ni", "4f", 0, 0.5, 0.1303], ["Rh", "2b", 0, 0, 0.5], ["Rh", "4f", 0, 0.5, 0.6275]], "relaxed_in": "r²SCAN", "starting_structure": "a calculated one from the Alexandria database"}, "ground_state": {"method": "r²SCAN", "program": "dft", "energy_above_hull_meV_per_atom": 17, "magnetic_order": "ferromagnetic"}, "notes_on_the_results": {"notes": ["With 2% less and more volume (steps of 0.02 in ln V), and the shape and atoms relaxed, in the same magnetic order, the pressure changes by +4.64 and −4.29 GPa, which is a bulk modulus of 223 GPa. Each 1% of volume changes a by 0.33% and c by 0.34%.", "The integral of the spin density's size, which is 1.09 μB per atom, changes by −2.50% when squeezed and by +1.64% when stretched, so d ln m/d ln V is 1.04. The net moment changes by −0.170 and +0.103 μB per formula unit.", "The remaining notes are on the crystal's structure and ground state.", "The ground state leaves out spin–orbit coupling, which is strong on Rh, and can change or remove the moments, and with them the order and any gap."]}, "run_times": {"this_property": ["r²SCAN relaxation in a fixed cell, 7 runs (8 atoms, 1,125 k-points, spin-polarised): from 20 s (1 step) to 36 s (3 steps) on 16 vCPUs (AMD EPYC), summing to 3.3 min."]}}